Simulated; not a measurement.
{"formula": "AgInTeS", "space_group": "Cc", "property": "Seebeck coefficient against doping and temperature", "of": {"carriers": "holes"}, "method": {"name": "Boltzmann equation at a constant relaxation time, on r²SCAN's bands with spin–orbit coupling and without rVV10", "program": "The DFT code and BoltzTraP2 26.3.1", "known_error": "In our tests on 18 doped crystals with gaps under 1 eV in r²SCAN, it missed 76 measured coefficients by 24 μV/K in the median, and nine in ten by under 100."}, "notes": ["BoltzTraP2 interpolated the bands from 268 k-points that symmetry leaves distinct, and misses further points near the edges by about 1 meV.", "Each mass is that of one parabolic band with as many holes and the same conductivity or Seebeck coefficient. Those are of the holes alone, and count the undoped crystal's own among them.", "The values without an axis are for grains of all orientations side by side. In so low a symmetry the axes are the conductivity's principal ones, which are found anew at each doping and temperature.", "While one sign of carrier conducts, the coefficient depends on how the relaxation time changes with energy, and not on its length. The second set of values has scattering in proportion to the density of states, which in doped crystals missed measurements by more, nearly always falling short, and sometimes had the wrong sign.", "Doping only moves the Fermi level in the static crystal's bands, which is crude at 10²¹ per cm³. Phonon drag and polarons are left out, and whether the crystal can be so doped or so heated isn't calculated.", "The remaining notes are on the crystal's structure and ground state.", "r²SCAN+rVV10 puts Cu's and Ag's filled d levels too high, so such a compound's gap is typically 0.6 to 1.1 eV too narrow, and can close."], "caution": "Some of these results are doubtful; see the notes after them.", "structure": {"cell": {"a": 8.691, "b": 8.729, "c": 7.32, "beta": 124.99}, "sites": [["Ag", "4a", 0, 0.1568, 0], ["In", "4a", 0.0345, 0.3861, 0.5001], ["Te", "4a", 0.1433, 0.1172, 0.7469], ["S", "4a", 0.1464, 0.3856, 0.2531]], "relaxed_in": "r²SCAN+rVV10", "starting_structure": "a calculated one from the Open Quantum Materials Database"}, "values": {"net_doping_per_cm3": [1e+18, 1e+19, 1e+20, 1e+21], "seebeck_coefficient_microvolt_per_K": {"300 K": [415, 235, 122, 59], "600 K": [582, 396, 227, 106], "900 K": [-18, 462, 299, 142]}, "seebeck_coefficient_with_scattering_by_density_of_states_microvolt_per_K": {"300 K": [310, 127, 21, 5], "600 K": [343, 251, 89, 17], "900 K": [-393, 16, 153, 40]}, "seebeck_coefficient_by_axis_microvolt_per_K": {"best conducting": {"300 K": [396, 214, 113, 64], "600 K": [572, 385, 226, 112], "900 K": [67, 469, 301, 144]}, "second": {"300 K": [443, 262, 134, 47], "600 K": [592, 406, 229, 94], "900 K": [-95, 458, 296, 138]}, "third": {"300 K": [444, 264, 129, 63], "600 K": [591, 406, 228, 108], "900 K": [-61, 455, 298, 143]}}, "conductivity_over_relaxation_time_1e18_per_ohm_m_s": {"300 K": [0.051, 0.47, 3.3, 22], "600 K": [0.032, 0.31, 2.8, 20], "900 K": [0.07, 0.24, 2.2, 17]}, "conductivity_over_relaxation_time_by_axis_1e18_per_ohm_m_s": {"best conducting": {"300 K": [0.09, 0.8, 4.8, 32], "600 K": [0.048, 0.47, 4.0, 29], "900 K": [0.087, 0.35, 3.2, 25]}, "second": {"300 K": [0.033, 0.31, 2.7, 18], "600 K": [0.025, 0.24, 2.2, 15], "900 K": [0.062, 0.19, 1.7, 13]}, "third": {"300 K": [0.03, 0.29, 2.4, 16], "600 K": [0.023, 0.23, 2.1, 15], "900 K": [0.06, 0.18, 1.6, 13]}}, "undoped_seebeck_coefficient_microvolt_per_K": {"600 K": -409, "900 K": -290}, "undoped_seebeck_coefficient_with_scattering_by_density_of_states_microvolt_per_K": {"600 K": -531, "900 K": -343}, "undoped_seebeck_coefficient_by_axis_microvolt_per_K": {"best conducting": {"600 K": -350, "900 K": -251}, "second": {"600 K": -455, "900 K": -318}, "third": {"600 K": -436, "900 K": -308}}, "undoped_conductivity_over_relaxation_time_1e18_per_ohm_m_s": {"600 K": 0.0069, "900 K": 0.11}, "undoped_conductivity_over_relaxation_time_by_axis_1e18_per_ohm_m_s": {"best conducting": {"600 K": 0.0079, "900 K": 0.12}, "second": {"600 K": 0.0067, "900 K": 0.1}, "third": {"600 K": 0.0062, "900 K": 0.097}}, "undoped_carriers_of_each_sign_per_cm3": {"600 K": 2.8e+16, "900 K": 5.1e+17}, "fermi_level_below_the_valence_band_top_eV": {"300 K": [-0.06, 0.01, 0.1, 0.26], "600 K": [-0.2, -0.08, 0.05, 0.24], "900 K": [-0.37, -0.21, -0.02, 0.2]}, "conductivity_mass_in_electron_masses": {"300 K": [0.55, 0.6, 0.85, 1.3], "600 K": [0.88, 0.9, 1.0, 1.4], "900 K": [1.2, 1.2, 1.3, 1.7]}, "seebeck_mass_in_electron_masses": {"300 K": [0.55, 0.6, 1.0, 2.0], "600 K": [1.1, 1.1, 1.3, 1.9], "900 K": [1.5, 1.5, 1.6, 1.9]}, "highest_power_factor_over_relaxation_time_1e10_W_per_m_K2_s": {"300 K": 7.7, "600 K": 23, "900 K": 35}, "doping_at_that_power_factor_per_cm3": {"300 K": 7e+20, "600 K": 8e+20, "900 K": 9e+20}, "seebeck_coefficient_at_that_power_factor_microvolt_per_K": {"300 K": 68, "600 K": 119, "900 K": 152}, "with_a_coefficient_of_at_least_100_microvolt_per_K": {"highest_power_factor_over_relaxation_time_1e10_W_per_m_K2_s": {"300 K": 6.3}, "doping_at_that_power_factor_per_cm3": {"300 K": 2e+20}, "seebeck_coefficient_at_that_power_factor_microvolt_per_K": {"300 K": 100}}, "gap_of_these_bands_eV": 0.63}, "ground_state": {"method": "r²SCAN+rVV10", "program": "dft", "energy_above_hull_meV_per_atom": 34, "magnetic_order": "none"}, "notes_on_the_results": {"notes": ["The undoped crystal's own electrons and holes change the coefficient by 10 μV/K or more up to 10¹⁹ per cm³ at 900 K, and the second set's often at heavier doping and lower temperature too. Those values, of which some even have their sign reversed, hang on the gap, and on giving electrons and holes the same relaxation time. r²SCAN usually makes a gap too narrow. HSE06 gives these bands a gap of 1.09 eV.", "The bands have a gap of 0.63 eV, against a gap of 0.68 eV without spin–orbit coupling.", "Within 0.3 eV of their top, the valence bands have maxima at Γ (one valley), at Γ (one valley, 0.18 eV lower) and at the zone-boundary point k = (0, 1, 0) (one valley, with one spin, 0.28 eV lower). Here k is in the reciprocal axes of the conventional cell. Valleys with a barrier of under 15 meV between them count as one. Where the coupling parts the spins, a valley that is named for a point may lie beside it.", "The undoped values hang on the gap, and the coefficient above all on the assumption that electrons and holes have the same relaxation time. At 600 K they hold only for a perfect crystal, since a real one's defects can outnumber so few carriers. At 300 K the gap is too wide for the sums to give them.", "The highest power factor is sought among the dopings of 10¹⁷ to 10²¹ per cm³ that give the coefficient the carriers' own sign, and leave the Fermi level within 0.5 eV of the gap. At 300 K its coefficient is under 100 μV/K in size, so the carriers' own conduction of heat would leave a poor thermoelectric."]}, "run_times": {"this_property": ["r²SCAN single point, 2 runs (8 atoms): 7 s (45 k-points) and 15 s (180 k-points) on 4 vCPUs (AMD EPYC).", "r²SCAN single point with band energies (8 atoms, 5×5×5 k-mesh, bands at 171 k-points): 21 s on 16 vCPUs (AMD EPYC).", "r²SCAN single point with band energies (8 atoms, 5×5×5 k-mesh, bands at 5 k-points): 23 s on 4 vCPUs (AMD EPYC).", "r²SCAN+SOC single point with band energies, 4 runs (8 atoms, 80 k-points): from 30 s (bands at 46 k-points) to 46 s (bands at 109 k-points) on 16 vCPUs (AMD EPYC), summing to 2.5 min.", "BoltzTraP2, band interpolation and Boltzmann transport (8 atoms, 12 bands, 268 irreducible k-points): 20 s on 4 vCPUs (Intel Xeon).", "BoltzTraP2, band interpolation and search for valleys (8 atoms, 12 bands, 268 irreducible k-points): 14 s on 4 vCPUs (Intel Xeon).", "Together these used 51 vCPU-minutes."]}}